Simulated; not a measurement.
{"formula": "Sr2CuInO3S", "space_group": "P4/nmm", "property": "Raman spectrum", "method": {"name": "harmonic modes at Γ, from force constants, Born charges and Raman tensors by perturbation theory in r²SCAN, with Placzek's formula for a powder's areas at 532 nm and 300 K, off resonance", "program": "The DFT code, with our own scripts for the modes, their symmetries and their areas", "known_error": "In our tests on 40 insulators, half of 110 measured Raman lines were met within 1.4%, and nine in ten within 7%; none of those crystals had an imaginary mode at Γ."}, "notes": ["Strongest means of largest area. Widths aren't calculated, and a narrow line may stand taller.", "Only a few kinds of bond are examined in naming a mode's motion, so it may also stretch others.", "The remaining notes are on the crystal's structure and ground state.", "r²SCAN puts Cu's and Ag's filled d levels too high, so such a compound's gap is typically 0.8 to 1.5 eV too narrow, and can close."], "caution": "Some of these results are doubtful; see the notes after them.", "structure": {"origin_choice": 2, "cell": {"a": 4.09, "c": 15.518}, "sites": [["Sr", "2c", 0.25, 0.25, 0.1767], ["Sr", "2c", 0.25, 0.25, 0.4132], ["Cu", "2a", 0.75, 0.25, 0], ["In", "2c", 0.25, 0.25, 0.6998], ["O", "2c", 0.25, 0.25, 0.5651], ["O", "4f", 0.75, 0.25, 0.276], ["S", "2c", 0.25, 0.25, 0.9158]], "relaxed_in": "r²SCAN", "starting_structure": "a calculated one from the Materials Cloud three-dimensional crystals database, as copied in the data set Massive Atomic Diversity"}, "values": {"lines_allowed_by_symmetry": 16, "strongest_line_cm-1": null, "strongest_line_percent_of_area": null, "strongest_line_efficiency_1e-9_per_cm_per_sr": null, "total_efficiency_1e-9_per_cm_per_sr": null, "lines": [{"frequency_cm-1": 30, "symmetry": "Eg", "area_percent_of_strongest": null, "kinetic_energy_and_motion": "Sr 80%"}, {"frequency_cm-1": 43, "symmetry": "Eg", "area_percent_of_strongest": null, "kinetic_energy_and_motion": "Cu 83%"}, {"frequency_cm-1": 60, "symmetry": "Eg", "area_percent_of_strongest": null, "kinetic_energy_and_motion": "Sr 43%, In 31%, O 20%"}, {"frequency_cm-1": 93, "symmetry": "B1g", "area_percent_of_strongest": null, "kinetic_energy_and_motion": "Cu 100%"}, {"frequency_cm-1": 102, "symmetry": "A1g", "area_percent_of_strongest": null, "kinetic_energy_and_motion": "In 53%, Sr 31%"}, {"frequency_cm-1": 135, "symmetry": "Eg", "area_percent_of_strongest": null, "kinetic_energy_and_motion": "Sr 50%, In 32%, O 18%"}, {"frequency_cm-1": 150, "symmetry": "A1g", "area_percent_of_strongest": null, "kinetic_energy_and_motion": "Sr 67%, In 29%"}, {"frequency_cm-1": 185, "symmetry": "B1g", "area_percent_of_strongest": null, "kinetic_energy_and_motion": "O 100%"}, {"frequency_cm-1": 187, "symmetry": "Eg", "area_percent_of_strongest": null, "kinetic_energy_and_motion": "O 68%, Sr 19%"}, {"frequency_cm-1": 199, "symmetry": "A1g", "area_percent_of_strongest": null, "kinetic_energy_and_motion": "Sr 91%"}, {"frequency_cm-1": 219, "symmetry": "Eg", "area_percent_of_strongest": null, "kinetic_energy_and_motion": "S 87%"}, {"frequency_cm-1": 263, "symmetry": "Eg", "area_percent_of_strongest": null, "kinetic_energy_and_motion": "O 87%"}, {"frequency_cm-1": 265, "symmetry": "A1g", "area_percent_of_strongest": null, "kinetic_energy_and_motion": "S 96%"}, {"frequency_cm-1": 396, "symmetry": "A1g", "area_percent_of_strongest": null, "kinetic_energy_and_motion": "O 88%"}, {"frequency_cm-1": 596, "symmetry": "A1g", "area_percent_of_strongest": null, "kinetic_energy_and_motion": "O 94%; stretches In–O"}, {"frequency_cm-1": 656, "symmetry": "Eg", "area_percent_of_strongest": null, "kinetic_energy_and_motion": "O 93%; stretches In–O"}], "optical_modes_by_where_symmetry_allows_them": {"Raman": "6A1g + 2B1g + 8Eg", "infrared": "6A2u + 7Eu", "neither Raman nor infrared": "B2u"}, "mean_electronic_permittivity": 4.93}, "ground_state": {"method": "r²SCAN", "program": "dft", "energy_above_hull_meV_per_atom": 68, "magnetic_order": "none"}, "notes_on_the_results": {"notes": ["Its lines under 50 cm⁻¹ aren't counted among the strongest, in the shares or in the efficiencies. They lie close to the laser's own line, and their areas go nearly as the inverse square of an unsure frequency. As calculated, and in percent of the strongest line above 50 cm⁻¹, those areas are 7 at 30 and 90 at 43 cm⁻¹.", "By the unsettled areas, the line of largest area above 50 cm⁻¹, at 265 cm⁻¹ and of symmetry A1g, has an efficiency of 533 × 10⁻⁹ per cm and steradian, and 34% of the area of all the lines above 50 cm⁻¹. Together, they have 1559 × 10⁻⁹ per cm and steradian.", "The line at 93 cm⁻¹ is 88% as strong as the strongest, so a small error could make them change places.", "No strongest line or area counts as a value, since the structure is unstable as calculated.", "In the vibration at 265 cm⁻¹, with the largest move of an atom taken as 0.1 Å, the first-order changes of length include +0.05 Å for Cu–S (2.43 Å long) and −0.05 Å for Sr–S (3.23 Å long).", "For the three strongest lines above 50 cm⁻¹ by the unsettled areas, the sites with at least 15% of the kinetic energy are: S (96%) in the A1g line at 265 cm⁻¹; Cu (100%) in the B1g line at 93 cm⁻¹; O2 (86%) in the A1g line at 396 cm⁻¹. An element's sites are numbered in the structure's order.", "With a least direct gap of only 1.20 eV in r²SCAN, the Raman strengths are rough, and in our test a gap of 1.2 eV gave ZnO the wrong strongest line. They grow fast as a gap narrows, so any error in the gap shows in them, and a laser of 2.33 eV that is near the real gap, or above it, gives other strengths, by resonance.", "An imaginary frequency means that in r²SCAN the crystal would distort along that vibration. Moving the atoms along the vibration at 33i cm⁻¹ would lower the space group to Aem2 or Pmn2_1, or further, depending on how its components are combined.", "An imaginary mode, Eu at 33i cm⁻¹, isn't Raman-active, and so isn't among the lines.", "Its harmonic spectrum, by frozen waves, has a mode of 91i cm⁻¹ at M, so the crystal may distort at 0 K, and all of this is for the undistorted structure."]}, "run_times": {"this_property": ["r²SCAN DFPT Γ-point phonons, permittivity and Born charges with their ground state (16 atoms, 98 k-points, further k-points of its own for the field's response): 1.8 min on 16 vCPUs (AMD EPYC).", "r²SCAN DFPT Γ-point phonons with their ground state (16 atoms, 324 k-points): 2.3 min on 16 vCPUs (AMD EPYC).", "r²SCAN DFPT Raman tensors and χ⁽²⁾ with their ground state (16 atoms, 72 k-points, 576-point k-mesh for the density and further k-points of its own for the field's response): 5.5 min on 16 vCPUs (AMD EPYC).", "Together these used 2.6 vCPU-hours."]}}